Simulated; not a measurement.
{"formula": "Zr2Fe2GeSiC", "space_group": "Cm", "property": "magnetic moments under pressure", "method": {"name": "r²SCAN, from cells of slightly less and more volume with the shape and atoms relaxed, at 0 K", "program": "dft", "known_error": "In our tests of r²SCAN on three strongly magnetic metals, the net moment's fall with pressure was within 12% of the measured one in two of them, but three times too small in YFe₂, and in 29 crystals whose d ln m/d ln V was 1 or more, another meta-GGA found no magnetic order in half, and typically differed by a factor of two in the rest."}, "notes": ["The remaining notes are on the crystal's structure and ground state.", "r²SCAN puts the magnetic metals Cr, Fe and Co too low in energy beside many of their compounds, so one that has been made can seem unstable, most of all where that element is among its competing phases.", "r²SCAN can give a metal moments that are too large, or that the real one lacks, and can choose the wrong order."], "structure": {"cell": {"a": 10.226, "b": 3.608, "c": 6.588, "beta": 124.24}, "sites": [["Zr", "2a", 0, 0, 0], ["Zr", "2a", 0.1288, 0, 0.5736], ["Fe", "2a", 0.3554, 0, 0.1907], ["Fe", "2a", 0.7672, 0, 0.3627], ["Ge", "2a", 0.4239, 0, 0.6225], ["Si", "2a", 0.7074, 0, 0.9509], ["C", "2a", 0.5632, 0, 0.2849]], "relaxed_in": "r²SCAN", "starting_structure": "a calculated one from the Open Quantum Materials Database"}, "values": {"log_moment_slope_with_log_volume": 1.1, "hydrostatic_bulk_modulus_GPa": 160}, "ground_state": {"method": "r²SCAN", "program": "dft", "energy_above_hull_meV_per_atom": 65, "magnetic_order": "antiferromagnetic"}, "notes_on_the_results": {"notes": ["With 2% less and more volume (steps of 0.02 in ln V), and the shape and atoms relaxed, in the same magnetic order, the pressure changes by +3.34 and −3.07 GPa, which is a bulk modulus of 160 GPa. Each 1% of volume changes a by 0.34%, b by 0.25% and c by 0.39%, and the angles too.", "The integral of the spin density's size, which is 0.79 μB per atom, changes by −2.23% when squeezed and by +2.15% when stretched, so d ln m/d ln V is 1.10."]}, "run_times": {"this_property": ["r²SCAN relaxation in a fixed cell, 7 runs (14 atoms, 420 k-points, spin-polarised): from 44 s (2 steps) to 79 s (4 steps) on 16 vCPUs (AMD EPYC), summing to 7.0 min."]}}